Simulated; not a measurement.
{"formula": "La2CoAgN", "space_group": "P4/mmm", "property": "magnetic ground state among collinear orders", "method": {"name": "r²SCAN", "program": "dft", "known_error": "On metals of V to Ni other than oxides and halides in our tests, it told rightly whether a magnet has a net moment or is an antiferromagnet in 82 of 96, made strong magnets' net moments 14% too large on average, and gave moments to 13 of 22 that have no magnetic order. Its competing phases and elements may have used any of our builds. Put on one zero, their energies agreed within 0.13 meV per atom in nine of ten, but about one magnetic run in fifty ended in another state."}, "notes": ["The moments are spins alone, and a site's is that within a sphere whose radius is about 0.4 of its atom's shortest bond.", "Plain r²SCAN's moments in the antiferromagnetic metals that we tested were about right where the measured ones are large, but 1 to 2 μB too high where those are about 2 μB or less. Plain r²SCAN also gives moments, small or large, to many metals that have no magnetic order.", "r²SCAN puts the magnetic metals Cr, Fe and Co too low in energy beside many of their compounds, so this crystal's energy above the hull may be too high."], "caution": "Some of these results are doubtful; see the notes after them.", "values": {"magnetic_order": "antiferromagnetic", "kind_of_order_is_decided_in_this_method": true, "net_moment_μB_per_formula_unit": 0.0, "site_moments_μB": {"La": [0.05, -0.05, 0.0], "Co": [1.48, -1.48], "N": [0.14, -0.14]}, "list_of_orders": [{"order": "the ground state's order (spins opposed in none of the Co–Co pairs at 3.69 Å and half at 5.29 Å)", "energy_meV_per_magnetic_atom": -34}, {"order": "parallel spins", "energy_meV_per_magnetic_atom": 0}, {"order": "spins opposed in none of the Co–Co pairs at 3.69 Å and all at 5.29 Å", "energy_meV_per_magnetic_atom": 9.7}, {"order": "spins opposed in half of the Co–Co pairs at 3.69 Å and all at 5.29 Å", "energy_meV_per_magnetic_atom": 47}, {"order": "spins opposed in all of the Co–Co pairs at 3.69 Å and all at 5.29 Å", "energy_meV_per_magnetic_atom": 106}]}, "structure": {"cell": {"a": 5.299, "c": 3.681}, "sites": [["La", "2e", 0, 0.5, 0.5], ["Co", "1a", 0, 0, 0], ["Ag", "1c", 0.5, 0.5, 0], ["N", "1b", 0, 0, 0.5]], "relaxed_in": "r²SCAN", "starting_structure": "a calculated one from the Alexandria database"}, "ground_state": {"method": "r²SCAN", "program": "dft", "energy_above_hull_meV_per_atom": 93}, "notes_on_the_results": {"notes": ["By their coarse meshes of k-points, the list's energies can be several meV off.", "Spins are parallel out to 3.68 Å, and opposed in half of the Co–Co pairs at 5.30 Å and in half at 6.45 Å. The spins form alternating (100) layers, 5.3 Å apart. The pairs that N bridges at over 140° are Co–N–Co at 3.68 Å (180°), all parallel.", "This is the lowest state found from nine collinear starts. The list's distances and energies, per Co, are from rougher runs with fewer k-points, on the structure relaxed from parallel spins. With the two compared states relaxed and with the full k-points, this state lies 28 meV per Co below parallel spins. The list leaves out further states, from +55 up."]}}